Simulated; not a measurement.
{"formula": "Ca4Pd2Al3", "space_group": "C2/m", "property": "orbital make-up of the electronic states", "method": {"name": "r²SCAN, with Löwdin's projections of the states", "program": "our DFT code", "known_error": "In our tests on 61 crystals, our DFT code and VASP agreed within 0.05 eV on a centre and 1 point on a share nine times in ten, but another choice of orbitals often changes a share by 10 to 60% of itself, and typically moves a centre by 0.1 eV, or by 0.3 for an early metal's d and 0.7 for a metal's p."}, "notes": ["Our DFT code projects the states on free atoms' orbitals, made orthogonal by Löwdin's method, and our own script averages over energy, so counts and shares are approximate.", "A shell's centre is the mean energy of the middle 80% of its filled states, over all its element's atoms, and its marks are the means around their 10% and 90% points. Its count includes its share of the bonds, so a formally empty shell has one too.", "Energies are from the Fermi level, and states are counted down to −12 eV, or −17 for Al 3p. A shell may have gaps between its marks, so its centre is a mean and needn't be a level. Weight in a distant band can pull a mark far out, and the centre too.", "Densities of states are of both spins, and are converged to about 5%, except beside narrow peaks and in dips. Those at the Fermi level are averaged over about 0.1 eV, so beside a steep edge they take in its tail.", "The rest of the states lies in shells that aren't named, such as most elements' outer s, or in no orbital, as between the atoms. Most metals' empty p shells aren't projected on, so their neighbours' counts and shares take in part of that weight.", "The empty d shell of Ca is projected on for the shares, and not for the counts.", "The d shell of Ca is wide enough to take in part of the neighbours' states, so its weight at the Fermi level can be too high."], "structure": {"cell": {"a": 15.77, "b": 4.058, "c": 7.289, "beta": 108.85}, "sites": [["Ca", "4i", 0.2308, 0, 0.1839], ["Ca", "4i", 0.418, 0, 0.6212], ["Pd", "4i", 0.4103, 0, 0.0584], ["Al", "2a", 0, 0, 0], ["Al", "4i", 0.0925, 0, 0.7282]], "relaxed_in": "r²SCAN", "starting_structure": "a calculated one from the Alexandria database"}, "values": {"filled_shells": {"Pd 4d": {"electrons_per_atom": 9.5, "centre_eV": -3.68, "lower_mark_eV": -4.7, "upper_mark_eV": -2.6}, "Al 3p": {"electrons_per_atom": 2.7, "centre_eV": -2.26, "lower_mark_eV": -5.2, "upper_mark_eV": -0.4}}, "states_at_the_fermi_level_per_eV_per_atom": 0.53, "mean_states_per_eV_per_atom_in_ranges_from_the_fermi_level": {"−1.5 to 0 eV": 0.5, "−0.3 to 0 eV": 0.48, "0 to 0.3 eV": 0.5, "0 to 1.5 eV": 0.63}, "shares_at_the_fermi_level_percent": {"Al 3p": 37, "Ca 3d": 37, "Pd 4d": 8, "the rest": 19}, "states_at_the_fermi_level_per_eV_per_atom_of_its_element": {"Ca 3d": 0.44, "Pd 4d": 0.19, "Al 3p": 0.59}}, "ground_state": {"method": "r²SCAN", "program": "our DFT code", "energy_above_hull_meV_per_atom": 59, "magnetic_order": "none"}, "notes_on_the_results": {"notes": ["Within 1.5 eV of the Fermi level the density of states, per eV and atom and averaged over about 0.1 eV, is highest (0.81) at +0.60 eV. Within 1.5 eV of the Fermi level it is lowest (0.44) at the lower end of that range."]}, "run_times": {"this_property": ["Our DFT code, r²SCAN single point with density of states, 2 runs (9 atoms, 405 k-points, 2,890-point k-mesh for the density of states): 61 to 77 s each on 16 vCPUs (AMD EPYC).", "Of these, the runs added for the analysis of the shells used 21 vCPU-minutes.", "Of these, the runs added for the analysis of the Fermi level used 16 vCPU-minutes."]}}